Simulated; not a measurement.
{"formula": "MgB2", "space_group": "P6/mmm", "property": "Raman spectrum", "method": {"name": "harmonic modes at Γ, from force constants by perturbation theory in r²SCAN", "program": "The DFT code, with our own scripts for the modes and their symmetries", "known_error": "In our tests on 8 metals, half of 23 measured Raman lines were met within 2.1%, but three were 13 to 15% off."}, "notes": ["The lines' areas aren't calculated.", "The k-points can move a metal's low modes far: in our tests a denser mesh raised one by half in one metal, and made a large imaginary one real in another."], "caution": "Some of these results are doubtful; see the notes after them.", "structure": {"cell": {"a": 3.068, "c": 3.514}, "sites": [["Mg", "1a", 0, 0, 0], ["B", "2d", "1/3", "2/3", 0.5]], "relaxed_in": "r²SCAN", "starting_structure": "a measured one from the Crystallography Open Database"}, "values": {"lines_allowed_by_symmetry": 1, "strongest_line_cm-1": 526, "strongest_line_percent_of_area": null, "strongest_line_efficiency_1e-9_per_cm_per_sr": null, "total_efficiency_1e-9_per_cm_per_sr": null, "lines": [{"frequency_cm-1": 526, "symmetry": "E2g", "kinetic_energy_and_motion": "B 100%; stretches B–B"}], "optical_modes_by_where_symmetry_allows_them": {"Raman": "E2g", "infrared": "A2u + E1u", "neither Raman nor infrared": "B1g"}}, "ground_state": {"method": "r²SCAN", "program": "dft", "energy_above_hull_meV_per_atom": 0, "magnetic_order": "none"}, "notes_on_the_results": {"notes": ["In frozen waves, with the same functional and other k-points, the mode nearest to the one at 526 cm⁻¹ lies at 547, so that frequency is doubtful.", "This crystal's measured lines, matched by symmetry and order, are from Sundar et al. (arXiv:cond-mat/0104354) and from Hlinka et al. (arXiv:cond-mat/0105275; at 300 K).", "In r²SCAN the crystal has no gap, so any laser would be in resonance.", "A separate calculation of its harmonic spectrum, by frozen waves, found no imaginary mode at its own wavevectors."]}, "run_times": {"this_property": ["r²SCAN DFPT Γ-point phonons with their ground state (3 atoms, 8,379 k-points): 22 s on 16 vCPUs (AMD EPYC)."]}}